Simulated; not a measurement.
{"formula": "BiCrUO6", "space_group": "P-31c", "property": "effective masses", "method": {"name": "r²SCAN+U without spin–orbit coupling or phonons, as the bare bands' conductivity masses, averaged over each edge's carriers at 300 K", "program": "The DFT code and BoltzTraP2 26.3.1"}, "notes": ["A carrier's mass is the harmonic mean over directions.", "The distance to the next band is the least at one k-point, among the states within 0.1 eV of the edge.", "The moments are held in their order, which a real crystal may have lost at 300 K. Another order, even of nearly the same energy, can halve or double a heavy mass.", "Values are capped at 50 mₑ. A heavier mass is only rough, and the interpolation's noise can make it far too light.", "These masses can depend strongly on the U, and with the same U two codes differed by a quarter in one of our tests. Real carriers in such a crystal may hop as small polarons, which are left out.", "In reality an actinide's 5f bands are much changed by spin–orbit coupling and by correlation, which are left out, so the figures for any edge that is made of them are only a rough guide.", "Coordinates of k are in the reciprocal axes of the conventional cell.", "The remaining notes are on the crystal's structure and ground state.", "In our tests on oxides, the gap in r²SCAN with a U missed measured ones by 0.5 eV on average, and was about as often too wide as too narrow.", "With spin–orbit coupling a gap in r²SCAN+U is usually too narrow, so it needn't be nearer the real one than the gap without.", "r²SCAN+U can choose the wrong magnetic order, or give one to a crystal that really has none."], "caution": "Some of these results are doubtful; see the notes after them.", "values": {"electron_mass_mₑ": 40, "electron_masses_by_direction_mₑ": {"in the ab plane": 27, "along c": "over 50"}, "electron_density_of_states_mass_mₑ": 17, "effective_density_of_conduction_states_at_300_K_per_cm3": 1.8e+21, "conduction_bottom_at": "A", "distance_to_the_next_conduction_band_of_its_spin_eV": 0.03, "hole_mass_mₑ": 15, "hole_masses_by_direction_mₑ": {"in the ab plane": 25, "along c": 8.6}, "hole_density_of_states_mass_mₑ": 22, "effective_density_of_valence_states_at_300_K_per_cm3": 2.5e+21, "valence_top_at": "near k = (0.29, 0, 0)", "distance_to_the_next_valence_band_of_its_spin_eV": 0.0}, "structure": {"cell": {"a": 5.375, "c": 9.925}, "sites": [["Bi", "2b", 0, 0, 0], ["Cr", "2c", "1/3", "2/3", 0.25], ["U", "2d", "2/3", "1/3", 0.25], ["O", "12i", 0.0126, 0.3655, 0.1404]], "relaxed_in": "r²SCAN+U (U = 1 eV on Cr and 1 eV on uranium)", "starting_structure": "a calculated one from the Alexandria database"}, "ground_state": {"method": "r²SCAN+U", "program": "dft", "energy_above_hull_meV_per_atom": 40, "magnetic_order": "antiferromagnetic"}, "notes_on_the_results": {"notes": ["Electrons, whose edge lies at A: 27.2 mₑ in the ab plane and 1200 along c, with a harmonic mean of 40.4. Their density-of-states mass, with all bands and valleys, is 17.2 mₑ. At the edge's own wavevector, the next band of its spin lies 0.06 eV higher. Among the states within 0.1 eV of the edge, that vertical distance falls to about 0.03 eV.", "HSE06 puts the conduction bottom at Γ, so the electrons' masses may differ from these.", "HSE06 puts the valence top at Γ, so the holes' masses may differ from these.", "The gap of these bands, 1.76 eV, is well under HSE06's, 3.05, but HSE06 can overstate the gaps of such compounds, so either may be the nearer."], "on_the_method": {"known_error": "We have no test on magnets or on bands as narrow as its electrons' and holes', whose masses depend strongly on the functional and the U, and whose real carriers often hop as small polarons."}}, "run_times": {"this_property": ["r²SCAN+U single point with band energies, 5 runs (18 atoms, 196 k-points, spin-polarised): from 18 s (bands at 40 k-points) to 2.3 min (bands at 320 k-points) on 16 vCPUs, summing to 5.4 min.", "BoltzTraP2, band interpolation and Boltzmann transport (18 atoms, 14 bands, 75 irreducible k-points): 10 s on 4 vCPUs (Intel Xeon).", "Together these used 88 vCPU-minutes."]}}